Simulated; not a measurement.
{"formula": "Pd2ZrAl", "space_group": "Fm-3m", "property": "pair of antisites", "of": {"defect": "Al and Zr on each other's sites", "charge": 0}, "method": {"name": "r²SCAN supercell, relaxed in a fixed cell", "program": "dft", "known_error": "It wasn't checked against measurement; in our tests larger cells changed it by up to 0.52 eV, and may change it by more where the two atoms aren't neighbours or leave their sites."}, "notes": ["Two nearby atoms of unlike elements, from among Al, Pd and Zr, were exchanged in a supercell of 64 atoms that repeats every 11.1 Å, and all atoms were relaxed in the fixed cell.", "The remaining notes are on the crystal's structure and ground state.", "A real form can lie above another if it is made at high pressure or temperature. DFT can also misrank two forms, as r²SCAN puts rutile above anatase, and hcp Co above bcc."], "caution": "The crystal's structure or ground state is in some doubt; see the notes after the results.", "structure": {"cell": {"a": 6.423}, "sites": [["Pd", "8c", 0.25, 0.25, 0.25], ["Zr", "4a", 0, 0, 0], ["Al", "4b", 0.5, 0.5, 0.5]], "relaxed_in": "r²SCAN", "starting_structure": "a calculated one from the Materials Project"}, "values": {"energy_to_exchange_two_nearby_atoms_eV": 1.0}, "ground_state": {"method": "r²SCAN", "program": "dft", "energy_above_hull_meV_per_atom": 27, "magnetic_order": "none"}, "notes_on_the_results": {"notes": ["The cheapest pair is Al–Zr (3.21 Å), whose exchange takes 1.00 eV.", "The mean distance to the atoms that were nearest to each site goes from 2.78 to 2.89 Å with Zr on Al's site (8 Pd) and from 2.78 to 2.61 Å with Al on Zr's site (8 Pd).", "The exchanged atoms' moments: Zr +0.5 μB, against +0.0 on its own site. Each is counted in a sphere whose size follows the atom's shortest bond, so part of a change can come from that. It has a moment of 1.20 μB.", "A learned potential (PET-OMat) gave DFT its first guesses. It finds the crystal itself ready to distort, which may be its own error, so it didn't look for other minima, and one may be lower. Also relaxed: Al–Pd (2.78 Å), 0.04 eV higher; Pd–Zr (2.78 Å), 0.28 eV higher. Part of that comparison is only on the relaxation's coarser k-points.", "The remaining notes are on the crystal's structure and ground state.", "The crystal lies 27 meV per atom above another structure of this formula, one from OQMD in space group P6_3/mmc."]}, "run_times": {"this_property": ["The learned potential PET-OMat, relaxations of a supercell with an antisite pair (64 atoms, 3 defect positions): 29 s on 16 vCPUs (Intel Xeon).", "r²SCAN relaxation in a fixed cell, 5 runs (64 atoms, 3×3×3 k-mesh): from 34 s (6 steps) to 80 s (7 steps) on 16 vCPUs, summing to 4.5 min.", "r²SCAN single point, 8 runs (64 atoms): from 80 s (3×3×3 k-mesh, spin-polarised) to 4.5 min (6×6×6 k-mesh, spin-polarised) on 16 vCPUs, summing to 18 min.", "r²SCAN single point, 2 runs (4 atoms): 4 s (432 k-points) and 12 s (3,456 k-points) on 4 vCPUs (Intel Xeon).", "Together these used 6.2 vCPU-hours.", "Its runs, timed or not, include those on the perfect crystal."]}}